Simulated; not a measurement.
{"formula": "BaPbO3", "space_group": "I4/mcm", "property": "relaxed structure and formation energy", "method": {"name": "r²SCAN", "program": "dft", "known_error": "On oxides and halides in our tests, it missed measured formation enthalpies by 0.07 eV per atom and volumes by 1% on average. Its competing phases and elements may have used any of our builds. Put on one zero, their energies agreed within 0.13 meV per atom in nine of ten, but about one magnetic run in fifty ended in another state."}, "notes": ["A learned potential took the relaxation's first steps, and DFT finished it. No distortion of lower symmetry was looked for, except any that an order of spins or orbitals brings, so the crystal may be unstable against one.", "The values with spin–orbit coupling rest on a further run, with no atom moved. All the others leave it out. In our tests on four compounds of Pb, formation energies lay 0.12 eV per atom below measured enthalpies on average without the coupling, and 0.03 below with it.", "The hull is built from a list of measured and predicted phases of these elements, in the same method. Most of those were relaxed by a learned potential and then loosely by DFT, which in a few left the potential's cell as it was.", "Without spin–orbit coupling, which lowers free atoms of Tl, Pb, Bi and Po, the cohesive energy is too high.", "A label such as O1 counts that element's sites, in the structure's order.", "The formation energy is relative to bcc Ba, fcc Pb and O₂ molecules."], "caution": "Some of these results are doubtful; see the notes after them.", "structure": {"cell": {"a": 6.017, "c": 8.707}, "sites": [["Ba", "4b", 0, 0.5, 0.25], ["Pb", "4c", 0, 0, 0], ["O", "4a", 0, 0, 0.25], ["O", "8h", 0.2022, 0.7022, 0]], "relaxed_in": "r²SCAN", "before_relaxation": {"source": "a calculated one from the Materials Project", "space_group": "I4/mcm", "cell": {"a": 6.038, "c": 8.724}, "sites": [["Ba", "4b", 0, 0.5, 0.25], ["Pb", "4c", 0, 0, 0], ["O", "4a", 0, 0, 0.25], ["O", "8h", 0.2036, 0.7036, 0]]}}, "values": {"formation_energy_eV_per_atom": -1.914, "energy_above_hull_meV_per_atom": 0, "cohesive_energy_eV_per_atom": 4.59, "band_gap_eV": 0.12, "gap_is_direct": true, "least_direct_gap_eV": 0.12, "density_g_per_cm3": 8.27, "volume_Å3_per_atom": 15.76, "magnetic_order": "none", "formation_energy_with_spin_orbit_eV_per_atom": -1.863, "band_gap_with_spin_orbit_eV": 0.1, "least_direct_gap_with_spin_orbit_eV": 0.1, "dimensions_of_bonding": 3, "is_polar": false, "nearest_neighbours_Å": {"Pb–O": 2.17, "Ba–O": 2.77}, "neighbours": {"Ba": "12 O (4 at 2.77, 4 at 3.01 and 4 at 3.34 Å) [distorted BaO₁₂ cuboctahedron]", "Pb": "6 O (4 at 2.17 and 2 at 2.18 Å) [PbO₆ octahedron]", "O1": "2 Pb at 2.18 Å (180° apart) and 4 Ba at 3.01 Å", "O2": "2 Pb at 2.17 Å (158° apart) and 4 Ba (2 at 2.77 and 2 at 3.34 Å)"}, "shortest_distances_of_other_pairs_Å": {"Ba–Pb": 3.71}, "lowest_mixture_of_other_formulas": [{"formula": "Ba2Pb3O8", "space_group": "C2/m", "share_of_atoms": 0.52, "formation_energy_eV_per_atom": -1.693, "structure_is_from": "Alexandria"}, {"formula": "Ba3Pb2O7", "space_group": "Cmcm", "share_of_atoms": 0.48, "formation_energy_eV_per_atom": -2.093, "structure_is_by_analogy": true}], "energy_above_that_mixture_meV_per_atom": -29}, "measured": ["Measured on BaPbO3 (perovskite type): density 8.352 g/cm³ (X-ray cell volume).", "Measured on BaPbO3 (C2/m): volume 15.47 Å³/atom (diffraction)."], "notes_on_the_results": {"notes": ["With a gap as narrow as this crystal's, r²SCAN can put the wrong valley lowest, as it does in Ge.", "Through its 12 O, Ba shares faces with 6 Ba and 8 Pb, and corners with 12 Ba. Through its 6 O, Pb shares faces with 8 Ba, and corners with 6 Pb (Pb–O–Pb 158 to 180°).", "Another structure of this formula, a measured one (COD 1528128) in space group Imma, lies 1 meV per atom below the crystal, which counts as a tie, and has nearly the same volume.", "The relaxed crystal is itself among the listed phases, one from the Materials Project, and the Materials Project or the COD lists a sample in its space group.", "No moments survive from a start with parallel spins.", "The band gap is direct, at Γ.", "Spin–orbit coupling changes the gap by at most a third, and on average narrows the direct gaps by under a third of the least one, so the bands are taken not to be inverted by it.", "In r²SCAN, a gap as narrow as this crystal's is often half the real one, or less."]}, "run_times": {"relaxation_and_ground_state": ["The learned potential PET-MAD, first guess at the structure, which DFT may not use (10 atoms): 13 s on 4 vCPUs (AMD EPYC).", "r²SCAN single point, 5 runs (10 atoms): from 5 s (75 k-points, light settings) to 10 s (6×6×6 k-mesh) on 4 vCPUs (AMD EPYC), summing to 37 s.", "r²SCAN relaxation (10 atoms, 5×5×5 k-mesh, 5 steps): 14 s on 4 vCPUs (AMD EPYC).", "r²SCAN single point with band energies, 2 runs (10 atoms, 5×5×5 k-mesh): 6 s (bands at 3 k-points) and 17 s (bands at 94 k-points) on 4 vCPUs (AMD EPYC).", "r²SCAN+SOC single point with band energies (10 atoms, 75 k-points, bands at 8 k-points): 13 s on 4 vCPUs (AMD EPYC).", "r²SCAN+SOC single point with band energies (10 atoms, 75 k-points, with a search for the band edges over many further k-points): 11 s on 16 vCPUs (AMD EPYC).", "Together these used 9.6 vCPU-minutes."]}}